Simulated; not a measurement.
{"series": "on hydroxylated β-Ga₂O₃(010), with 5.8 terminal OH and 5.8 bridging OH per nm²: first InL₃ binds at O–H and loses L as HL; and in this step H₂O replaces the grafted group's L with OH, releasing HL", "what_changes": "the ligand L", "about": "These values are gathered from the members' own records, and the series may have further members that aren't given here. A pair of members is compared in the methods that have both. The methods disagree on it if two put it in opposite orders, each by more than any stated margin, and it's otherwise too close to tell if one is within that margin. Signs are counted likewise. A percentage is null where the mean size is within the margin. Agreement between methods doesn't show that they're right.", "quantities": [{"quantity": "the barrier from the lowest earlier minimum on the surface to the saddle, in eV"}, {"quantity": "the largest rise on the whole way from the reactants to the products, any desorption included, in eV"}, {"quantity": "the saddle's energy from the gas, in eV"}, {"quantity": "the adsorption energy, in eV", "methods_and_checks": ["Plane-wave PAW DFT on slabs in the DFT code, with no zero-point terms. A learned potential proposed the structures, r²SCAN+rVV10 converged them, and any other method is a single point on those. This sort of step missed our check against measurements. Against 4 measured apparent activation energies, of silanes with silica's OH and of water with Al–CH₃, with zero-point terms added, r²SCAN+rVV10 was off by 0.27 eV on average (31% of their mean size), and too low in 2. On the same structures the error was 0.26 eV (30%) in HSE06-D3(BJ), 0.28 eV (33%) in rev-vdW-DF2, 0.48 eV (56%) in RPBE. Of 5 differences over 0.3 eV between those cases, r²SCAN+rVV10 had the right sign in 3, and was off by 0.45 eV (55%) on average. One reference was measured in supercritical CO₂, and one is our slope through two measured rates. No barrier of a metal precursor, or on a nitride, was checked. As a rough test of energies, one molecule's ligand exchanges in r²SCAN+rVV10 released this share of a whole cycle's measured heat, which includes the film's condensation: 72% for Al₂O₃. RPBE has no dispersion term, so can put a state that dispersion binds, as it does a large adsorbed molecule, far too high. The methods' agreement is therefore also counted without it."], "members": [{"member": "Cl", "note": "Its own record lists a doubt.", "r²SCAN+rVV10": -0.91, "HSE06-D3(BJ)": -0.78, "rev-vdW-DF2": -0.74, "RPBE": -0.13, "ωB97M-V": -0.83}, {"member": "Et", "note": "Its own record lists a doubt. Its path starts with one bond already parted, for which no saddle was located.", "r²SCAN+rVV10": -0.82, "HSE06-D3(BJ)": -0.78, "rev-vdW-DF2": -0.73, "RPBE": -0.21, "ωB97M-V": -0.73}, {"member": "NMe₂", "note": "Its own record lists a doubt. Its path starts with one bond already parted, for which no saddle was located. Its largest rise ends at a product far above its lowest. Its barrier is out of a deeper well, in which a bond has already changed.", "r²SCAN+rVV10": -0.84, "HSE06-D3(BJ)": -0.67, "rev-vdW-DF2": -0.71, "RPBE": 0.04, "ωB97M-V": -0.74}, {"member": "acac", "note": "Its own record lists a doubt. In its adsorbed state a bond of the surface's own has already changed.", "r²SCAN+rVV10": -1.04, "HSE06-D3(BJ)": -0.87, "rev-vdW-DF2": -0.96, "RPBE": -0.54, "ωB97M-V": -0.93}], "agreement": {"margin": 0.03, "all methods but RPBE": {"on_each_member's_sign": {"agree": 4, "disagree": 0}, "on_each_pair's_order": {"agree": 3, "disagree": 0, "too_close_to_tell": 3}}, "all methods": {"on_each_member's_sign": {"agree": 3, "disagree": 1}, "on_each_pair's_order": {"agree": 3, "disagree": 1, "too_close_to_tell": 2}}, "HSE06-D3(BJ) against r²SCAN+rVV10": {"on_each_member's_sign": {"agree": 4, "disagree": 0}, "on_each_pair's_order": {"agree": 4, "disagree": 0, "too_close_to_tell": 2}, "mean_difference": 0.127, "mean_absolute_difference_as_percent_of_the_mean_size": 14.1, "mean_absolute_difference_in_changes_between_members_as_percent_of_their_mean_size": 58.9}, "rev-vdW-DF2 against r²SCAN+rVV10": {"on_each_member's_sign": {"agree": 4, "disagree": 0}, "on_each_pair's_order": {"agree": 3, "disagree": 0, "too_close_to_tell": 3}, "mean_difference": 0.118, "mean_absolute_difference_as_percent_of_the_mean_size": 13.0, "mean_absolute_difference_in_changes_between_members_as_percent_of_their_mean_size": 42.5}, "ωB97M-V against r²SCAN+rVV10": {"on_each_member's_sign": {"agree": 4, "disagree": 0}, "on_each_pair's_order": {"agree": 5, "disagree": 0, "too_close_to_tell": 1}, "mean_difference": 0.095, "mean_absolute_difference_as_percent_of_the_mean_size": 10.5, "mean_absolute_difference_in_changes_between_members_as_percent_of_their_mean_size": 13.7}, "RPBE against r²SCAN+rVV10": {"on_each_member's_sign": {"agree": 3, "disagree": 1}, "on_each_pair's_order": {"agree": 4, "disagree": 1, "too_close_to_tell": 1}, "mean_difference": 0.693, "mean_absolute_difference_as_percent_of_the_mean_size": 76.7, "mean_absolute_difference_in_changes_between_members_as_percent_of_their_mean_size": 179.5}}}, {"quantity": "the reaction energy, in eV", "methods_and_checks": ["Plane-wave PAW DFT on slabs in the DFT code, with no zero-point terms. A learned potential proposed the structures, r²SCAN+rVV10 converged them, and any other method is a single point on those. This sort of step missed our check against measurements. Against 4 measured apparent activation energies, of silanes with silica's OH and of water with Al–CH₃, with zero-point terms added, r²SCAN+rVV10 was off by 0.27 eV on average (31% of their mean size), and too low in 2. On the same structures the error was 0.26 eV (30%) in HSE06-D3(BJ), 0.28 eV (33%) in rev-vdW-DF2, 0.48 eV (56%) in RPBE. Of 5 differences over 0.3 eV between those cases, r²SCAN+rVV10 had the right sign in 3, and was off by 0.45 eV (55%) on average. One reference was measured in supercritical CO₂, and one is our slope through two measured rates. No barrier of a metal precursor, or on a nitride, was checked. As a rough test of energies, one molecule's ligand exchanges in r²SCAN+rVV10 released this share of a whole cycle's measured heat, which includes the film's condensation: 72% for Al₂O₃. RPBE has no dispersion term, so can put a state that dispersion binds, as it does a large adsorbed molecule, far too high. The methods' agreement is therefore also counted without it."], "members": [{"member": "Cl", "note": "Its own record lists a doubt.", "r²SCAN+rVV10": 0.38, "HSE06-D3(BJ)": 0.52, "rev-vdW-DF2": 0.38, "RPBE": 0.39, "ωB97M-V": 0.41}, {"member": "Et", "note": "Its own record lists a doubt.", "r²SCAN+rVV10": -1.83, "HSE06-D3(BJ)": -1.67, "rev-vdW-DF2": -1.65, "RPBE": -1.99, "ωB97M-V": -1.72}, {"member": "NMe₂", "note": "Its own record lists a doubt. Its largest rise ends at a product far above its lowest. Its barrier is out of a deeper well, in which a bond has already changed.", "r²SCAN+rVV10": -0.7, "HSE06-D3(BJ)": -0.68, "rev-vdW-DF2": -0.66, "RPBE": -1.34, "ωB97M-V": -0.65}, {"member": "acac", "note": "Its own record lists a doubt.", "r²SCAN+rVV10": 0.14, "HSE06-D3(BJ)": 0.14, "rev-vdW-DF2": -0.08, "RPBE": -1.26, "ωB97M-V": 0.29}], "agreement": {"margin": 0.03, "all methods but RPBE": {"on_each_member's_sign": {"agree": 3, "disagree": 1}, "on_each_pair's_order": {"agree": 6, "disagree": 0}}, "all methods": {"on_each_member's_sign": {"agree": 3, "disagree": 1}, "on_each_pair's_order": {"agree": 6, "disagree": 0}}, "HSE06-D3(BJ) against r²SCAN+rVV10": {"on_each_member's_sign": {"agree": 4, "disagree": 0}, "on_each_pair's_order": {"agree": 6, "disagree": 0}, "mean_difference": 0.08, "mean_absolute_difference_as_percent_of_the_mean_size": 10.5, "mean_absolute_difference_in_changes_between_members_as_percent_of_their_mean_size": 8.0}, "rev-vdW-DF2 against r²SCAN+rVV10": {"on_each_member's_sign": {"agree": 3, "disagree": 1}, "on_each_pair's_order": {"agree": 6, "disagree": 0}, "mean_difference": 0.0, "mean_absolute_difference_as_percent_of_the_mean_size": 14.4, "mean_absolute_difference_in_changes_between_members_as_percent_of_their_mean_size": 16.6}, "ωB97M-V against r²SCAN+rVV10": {"on_each_member's_sign": {"agree": 4, "disagree": 0}, "on_each_pair's_order": {"agree": 6, "disagree": 0}, "mean_difference": 0.085, "mean_absolute_difference_as_percent_of_the_mean_size": 11.1, "mean_absolute_difference_in_changes_between_members_as_percent_of_their_mean_size": 5.6}, "RPBE against r²SCAN+rVV10": {"on_each_member's_sign": {"agree": 3, "disagree": 1}, "on_each_pair's_order": {"agree": 6, "disagree": 0}, "mean_difference": -0.547, "mean_absolute_difference_as_percent_of_the_mean_size": 72.5, "mean_absolute_difference_in_changes_between_members_as_percent_of_their_mean_size": 63.1}}}]}